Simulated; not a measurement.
{"formula": "CaSc5Ag6", "space_group": "Immm", "property": "Bader charges", "method": {"name": "r²SCAN, with Bader's analysis of the density", "program": "our DFT code", "known_error": "In our tests on over 100 crystals, our DFT code's and VASP's mean charges of an element differed by 0.01 e in the median, and by about 0.3 e at most, in perchlorates, where our DFT code's match a calculation with all the electrons."}, "notes": ["A Bader charge is not an oxidation state: in a salt it's usually smaller, and in an alloy it also counts how the atoms share the space.", "Our own script averages the atoms' charges, and gives any maximum of the density on a bond between two like atoms of a non-metal or metalloid to those atoms.", "Electrons between the atoms, as in an electride, count as an atom's unless the density has a maximum there."], "structure": {"cell": {"a": 4.878, "b": 6.925, "c": 14.634}, "sites": [["Ca", "2a", 0, 0, 0], ["Sc", "2d", 0.5, 0, 0.5], ["Sc", "4i", 0, 0, 0.3311], ["Sc", "4j", 0.5, 0, 0.164], ["Ag", "4h", 0, 0.2277, 0.5], ["Ag", "8l", 0, 0.2633, 0.1735]], "relaxed_in": "r²SCAN", "starting_structure": "a calculated one from the Alexandria database"}, "values": {"mean_charges_e": {"Ca": 1.32, "Sc": 1.53, "Ag": -1.5}, "mean_basin_volumes_Å3": {"Ca": 13.6, "Sc": 12.4, "Ag": 28.6}}, "ground_state": {"method": "r²SCAN", "program": "our DFT code", "energy_above_hull_meV_per_atom": 24, "magnetic_order": "none"}, "run_times": {"this_property": ["Our DFT code, r²SCAN single point with Bader charges (12 atoms, 360 k-points): 15 s on 16 vCPUs (AMD EPYC)."]}}